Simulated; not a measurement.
{"formula": "LaCuMg2S4", "space_group": "Cmcm", "property": "lattice thermal conductivity", "of": {"temperature_K": 300}, "method": {"name": "harmonic phonons by finite displacements in r²SCAN", "program": "Our DFT code for the forces and phonopy 4.13 for the interpolation, with our own scripts for the force constants and sums", "known_error": "In our tests of r²SCAN, 11 of 136 crystals with a measured structure had an imaginary mode, and in 7 crystals whose lowest mode was at 20i to 73i cm⁻¹, VASP's lay within 9 cm⁻¹ of it."}, "notes": ["The remaining notes are on the crystal's structure and ground state.", "r²SCAN puts Cu's and Ag's filled d levels too high, so such a compound's gap is typically 0.6 to 1.1 eV too narrow, and can close."], "caution": "Some of these results are doubtful; see the notes after them.", "structure": {"cell": {"a": 3.838, "b": 12.507, "c": 12.87}, "sites": [["La", "4c", 0, 0.1185, 0.25], ["Cu", "4c", 0, 0.8494, 0.25], ["Mg", "8f", 0, 0.3734, 0.0553], ["S", "4a", 0, 0, 0], ["S", "4c", 0, 0.4465, 0.25], ["S", "8f", 0, 0.271, 0.6143]], "relaxed_in": "r²SCAN", "starting_structure": "a calculated one from the Alexandria database"}, "values": {"conductivity_W_per_m_K": null}, "ground_state": {"method": "r²SCAN", "program": "our DFT code", "energy_above_hull_meV_per_atom": 48, "magnetic_order": "none"}, "notes_on_the_results": {"notes": ["No conductivity was calculated, since the Boltzmann equation needs every phonon to be real.", "There are imaginary modes at 3 of the 6 wavevectors that were calculated. The lowest calculated mode is 46i cm⁻¹ at Γ. It has 57% of its kinetic energy on S and 32% on La. S moves furthest. So the crystal would distort at 0 K, unless zero-point motion prevents it. Heat can make such a structure stable, which harmonic phonons can't show."]}, "run_times": {"this_property": ["Our DFT code, r²SCAN single point (16 atoms, 96 k-points): 24 s on 4 vCPUs (AMD EPYC).", "Our DFT code, r²SCAN single point, 73 runs: from 12 s (16 atoms, 96 k-points) to 45 s (32 atoms, 48 k-points) on 16 vCPUs (AMD EPYC), summing to 32 min.", "Our DFT code, r²SCAN DFPT permittivity and Born charges with their ground state (16 atoms, 80 k-points, further k-points of its own for the field's response): 23 s on 16 vCPUs (AMD EPYC).", "phonopy, phonon spectrum and thermal properties from given force constants (16 atoms): 4 s on 4 vCPUs (AMD EPYC).", "phonopy, phonon density of states from given force constants (16 atoms): 3 s on 4 vCPUs (AMD EPYC).", "Together these used 8.8 vCPU-hours."]}}